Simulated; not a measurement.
{"formula": "NaCe3S6", "space_group": "Cmc2_1", "property": "electric field gradients and quadrupole couplings", "method": {"name": "r²SCAN", "program": "dft", "known_error": "In our tests on 74 crystals, none a known magnet or with a U, 83 quadrupole couplings lay typically 10% from the measured ones, but small ones can be far off, and in four salts with nearly degenerate d orbitals Fe's Mössbauer splittings were mostly 1.6 to 3 times too large."}, "notes": ["The gradients are for atoms at rest. Vzz is the tensor's principal value of largest size. A coupling is the size of eQVzz/h, for the isotope's tabulated quadrupole moment Q (Stone, IAEA, INDC(NDS)-0833, 2021). A site's number counts its element's sites in the structure's order.", "Spin–orbit coupling is left out, which can move the gradients at and beside Ce. In our tests it moved some heavy elements' by next to nothing, and Bi's in Bi₂Se₃ by over half.", "The gradients are those of the magnetic state, whose order, uneven filling of the orbitals or slight distortion can give a site a gradient or an asymmetry that the structure's symmetry forbids. Where it makes a site's atoms differ, the largest is given. An NQR line leaves out the hyperfine field of that order, which would split it.", "The remaining notes are on the crystal's structure and ground state.", "r²SCAN leaves the 4f electron of trivalent Ce at the Fermi level, which can make an insulator a metal. A partly filled 4f shell has several states in r²SCAN, and a calculation can end in one that is up to 0.1 eV per atom above the lowest.", "Beside the open 4f shell of trivalent Ce, Eu or Yb, the gap in r²SCAN usually opens at the 4f levels, and was 4 to 8 times too narrow in our tests on five oxides.", "r²SCAN can choose the wrong magnetic order, or give one to a crystal that really has none."], "caution": "Some of these results are doubtful; see the notes after them.", "values": {"sites": {"Na": {"Vzz_1e21_V_per_m2": 0.85, "asymmetry": 0.82, "Vzz_axis": "along a", "isotope": "23Na", "quadrupole_coupling_size_MHz": 2.14, "highest_NQR_line_MHz": 1.19}, "Ce1": {"Vzz_1e21_V_per_m2": null}, "Ce2": {"Vzz_1e21_V_per_m2": null}, "S1": {"Vzz_1e21_V_per_m2": -3.02, "asymmetry": 0.13, "isotope": "33S", "quadrupole_coupling_size_MHz": 5.08, "highest_NQR_line_MHz": 2.54}, "S2": {"Vzz_1e21_V_per_m2": -0.91, "asymmetry": 0.09, "isotope": "33S", "quadrupole_coupling_size_MHz": 1.52, "highest_NQR_line_MHz": 0.762}, "S3": {"Vzz_1e21_V_per_m2": -1.0, "asymmetry": 0.88, "isotope": "33S", "quadrupole_coupling_size_MHz": 1.68, "highest_NQR_line_MHz": 0.939}, "S4": {"Vzz_1e21_V_per_m2": 0.65, "asymmetry": 0.52, "isotope": "33S", "quadrupole_coupling_size_MHz": 1.09, "highest_NQR_line_MHz": 0.568}}}, "structure": {"cell": {"a": 10.687, "b": 13.266, "c": 6.928}, "sites": [["Na", "4a", 0, 0.1708, 0], ["Ce", "4a", 0, 0.3948, 0.394], ["Ce", "8b", 0.1831, 0.1065, 0.4916], ["S", "4a", 0, 0.0077, 0.2548], ["S", "4a", 0, 0.2339, 0.6295], ["S", "8b", 0.161, 0.4704, 0.6873], ["S", "8b", 0.1746, 0.2712, 0.229]], "relaxed_in": "r²SCAN", "starting_structure": "a calculated one from the Alexandria database"}, "ground_state": {"method": "r²SCAN", "program": "dft", "energy_above_hull_meV_per_atom": 45, "magnetic_order": "antiferromagnetic", "kind_of_order_is_decided_in_this_method": false}, "notes_on_the_results": {"notes": ["In 10²¹ V/m², Vzz comes out as +4.92 (asymmetry 0.50) at Ce1 and +9.14 (asymmetry 0.89) at Ce2. That isn't given as a value, since the f shell may be partly filled, and this calculation can't be relied on for which of its orbitals are filled.", "Where the asymmetry is near 1, Vzz's sign and axis say little.", "The remaining notes are on the crystal's structure and ground state.", "The magnetic order is undecided, since the lowest states are too close to rank with confidence."]}, "run_times": {"this_property": ["r²SCAN single point with electric field gradients (20 atoms, 90 k-points, spin-polarised): 4.9 min on 16 vCPUs (Intel Xeon)."]}}